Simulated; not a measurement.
{"formula": "Rb2Pb2Te3", "space_group": "C2/c", "property": "orbital make-up of the electronic states", "method": {"name": "r²SCAN+rVV10, with Löwdin's projections of the states", "program": "our DFT code", "known_error": "In our tests on 61 crystals, our DFT code and VASP agreed within 0.05 eV on a centre and 1 point on a share nine times in ten, but another choice of orbitals often changes a share by 10 to 60% of itself, and typically moves a centre by 0.1 eV, or by 0.3 for an early metal's d and 0.7 for a metal's p."}, "notes": ["Our DFT code projects the states on free atoms' orbitals, made orthogonal by Löwdin's method, and our own script averages over energy, so counts and shares are approximate.", "A shell's centre is the mean energy of the middle 80% of its filled states, over all its element's atoms, and its marks are the means around their 10% and 90% points. Its count includes its share of the bonds, so a formally empty shell has one too.", "Energies are from the valence-band top, and states are counted down to −17 eV. A shell may have gaps between its marks, so its centre is a mean and needn't be a level. Weight in a distant band can pull a mark far out, and the centre too.", "The shares of the highest filled and the lowest empty state are means over any states that are degenerate with them. Those within 0.3 eV can differ, since a flatter band nearby can outweigh that state.", "The rest of the states lies in shells that aren't named, such as most elements' outer s, or in no orbital, as between the atoms. Most metals' empty p shells aren't projected on, so their neighbours' counts and shares take in part of that weight.", "These states are calculated without spin–orbit coupling, which would split Pb 6p, Rb 4p and Te 5p, and could mix or swap the make-up of the band edges.", "The remaining notes are on the crystal's structure and ground state.", "The ground state's two gaps alone don't show whether spin–orbit coupling has inverted the bands.", "Without spin–orbit coupling, the gap in r²SCAN+rVV10 of a compound of Pb, Bi or Po can be far wider than the real one, as it is in PbTe and Bi₂Te₃.", "With spin–orbit coupling a gap in r²SCAN+rVV10 is usually too narrow, unless the bands are inverted, so it needn't be nearer the real one than the gap without."], "structure": {"cell": {"a": 14.012, "b": 10.02, "c": 8.371, "beta": 105.58}, "sites": [["Rb", "8f", 0.0872, 0.2052, 0.0354], ["Pb", "8f", 0.1753, 0.4235, 0.5604], ["Te", "4e", 0, 0.4878, 0.25], ["Te", "8f", 0.1778, 0.1326, 0.6708]], "relaxed_in": "r²SCAN+rVV10", "starting_structure": "a calculated one from the Open Quantum Materials Database"}, "values": {"filled_shells": {"Rb 4p": {"electrons_per_atom": 6.0, "centre_eV": -11.72, "lower_mark_eV": -11.9, "upper_mark_eV": -11.4}, "Pb 6s": {"electrons_per_atom": 1.9, "centre_eV": -7.89, "lower_mark_eV": -10.5, "upper_mark_eV": -2.7}, "Pb 6p": {"electrons_per_atom": 1.9, "centre_eV": null, "lower_mark_eV": null, "upper_mark_eV": -1.5}, "Te 5s": {"electrons_per_atom": 1.8, "centre_eV": -10.51, "lower_mark_eV": -11.6, "upper_mark_eV": -8.2}, "Te 5p": {"electrons_per_atom": 4.7, "centre_eV": -1.87, "lower_mark_eV": -3.9, "upper_mark_eV": -0.8}}, "shares_within_0.3_eV_of_the_valence_band_top_percent": {"Te 5p": 70, "Pb 6s": 15, "Pb 6p": 10, "Te 5s": 1, "the rest": 3}, "shares_within_0.3_eV_of_the_conduction_band_bottom_percent": {"Pb 6p": 72, "Te 5p": 9, "Te 5s": 8, "Pb 6s": 1, "the rest": 11}, "shares_of_the_highest_filled_state_percent": {"Te 5p": 71, "Pb 6s": 18, "Pb 6p": 8, "Te 5s": 1, "the rest": 2}, "shares_of_the_lowest_empty_state_percent": {"Pb 6p": 74, "Te 5p": 8, "Te 5s": 7, "the rest": 11}}, "ground_state": {"method": "r²SCAN+rVV10", "program": "our DFT code", "energy_above_hull_meV_per_atom": 7, "magnetic_order": "none"}, "notes_on_the_results": {"notes": ["Part of Pb 6p lies far down, among the s bands, which pull its lower mark down to −9.7 eV, and can pull its centre too, which comes out at −3.23 eV, so neither is given as a value.", "The highest energy at which Rb 4p holds most of the states is −11.49 eV, with no empty range between that and the next filled states."]}, "run_times": {"this_property": ["Our DFT code, r²SCAN+rVV10 single point with density of states (14 atoms, 4×4×4 k-mesh, 7×7×7 k-mesh for the density of states): 37 s on 16 vCPUs (AMD EPYC)."]}}